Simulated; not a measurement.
{"series": "Wet etching by peracetic acid, as an oxidant, with 3 further water molecules: Ge(GeH₃)–GeH₃, with OH or F on the centre", "what_changes": "the number of F groups on the centre", "about": "These values are gathered from the members' own records, and the series may have further members that aren't given here. A pair of members is compared in the methods that have both. The methods disagree on it if two put it in opposite orders, each by more than any stated margin, and it's otherwise too close to tell if one is within that margin. Signs are counted likewise. A percentage is null where the mean size is within the margin. Agreement between methods doesn't show that they're right.", "quantities": [{"quantity": "the free-energy barrier at 25 °C, in kJ/mol, as the largest rise from the separate reactants, their complex or an intermediate", "methods_and_checks": ["Each cluster is a free molecule, whose name gives the bond that breaks after a dash, or as atoms 1 and 2 of its SMILES, and one step's rate isn't a film's etch rate. The functionals' values are def2-TZVPD single points by PySCF 2.15.1, in SMD water unless another continuum is named, on B3LYP-D4's structures, which a learned potential proposed, and with B3LYP-D4's vibrations. Any CCSD(T) is Psi4 1.11's DLPNO, with MP2's correction to the basis limit and ωB97M-V's solvation. The separate reactants are the cluster alone, and the etchant with its waters, each at 1 mol/L but for water, which is pure. Every method's barrier is along the path whose top is the lowest found by ωB97M-V, though it may start from a minimum beside that path, and every method's highest free energy is on that same path, which needn't be the lowest by the other methods. These calculations missed their check against measurements. ωB97M-V's barriers are 13 kJ/mol (17%) off on average for molecules in water, and order 49 of 53 clearly different pairs rightly, but its differences are about as far off as the measured ones are large. Against films' etch rates it's 27 kJ/mol (30%) off for Si, Ge and their compounds, and 44 (54%) too low for metals' oxides. It orders only 24 of 35 clear pairs of films rightly, and wrongly makes nitride faster than silica in dilute HF, and Ge slower than Si in H₂O₂.", "In our oxidations by peroxides, ωB97M-V is on average 14 kJ/mol (about 12% of the barrier) above CCSD(T) at 100 highest saddles whose O–O is over 1.7 Å, by up to 49, but on average level with it at 292 shorter ones. So a barrier with a long O–O is probably too high, and its choice between two mechanisms with unlike O–O lengths is unreliable.", "The products' complex is the lowest oxidised form that was found, which may lie further steps beyond the last saddle."], "members": [{"member": "Ge(GeH₃)(OH)₂–GeH₃", "note": "Oxidation in several steps. Its record lists a doubt.", "ωB97M-V": 102.5, "PBE0-D3(BJ)": 83.9, "r²SCAN-D4": 64.7, "LC-ωPBE-D3(BJ)": 126.4, "ωB97M-V in C-PCM": 110.1}, {"member": "Ge(GeH₃)(OH)F–GeH₃", "note": "Oxidation in several steps. Its record lists a doubt.", "ωB97M-V": 105.5, "PBE0-D3(BJ)": 85.5, "r²SCAN-D4": 48.8, "LC-ωPBE-D3(BJ)": 127.2, "ωB97M-V in C-PCM": 107.9}, {"member": "Ge(GeH₃)F₂–GeH₃", "note": "Oxidation in several steps.", "ωB97M-V": 112.6, "PBE0-D3(BJ)": 96.1, "r²SCAN-D4": 57.0, "LC-ωPBE-D3(BJ)": 131.9, "ωB97M-V in C-PCM": 122.4}], "agreement": {"margin": 4.0, "all methods": {"on_each_member's_sign": {"agree": 3, "disagree": 0}, "on_each_pair's_order": {"agree": 1, "disagree": 1, "too_close_to_tell": 1}}, "PBE0-D3(BJ) against ωB97M-V": {"on_each_member's_sign": {"agree": 3, "disagree": 0}, "on_each_pair's_order": {"agree": 2, "disagree": 0, "too_close_to_tell": 1}, "mean_difference": -18.4, "mean_absolute_difference_as_percent_of_the_mean_size": 17.2, "mean_absolute_difference_in_changes_between_members_as_percent_of_their_mean_size": 34.7}, "r²SCAN-D4 against ωB97M-V": {"on_each_member's_sign": {"agree": 3, "disagree": 0}, "on_each_pair's_order": {"agree": 1, "disagree": 1, "too_close_to_tell": 1}, "mean_difference": -50.0, "mean_absolute_difference_as_percent_of_the_mean_size": 46.8, "mean_absolute_difference_in_changes_between_members_as_percent_of_their_mean_size": 187.1}, "LC-ωPBE-D3(BJ) against ωB97M-V": {"on_each_member's_sign": {"agree": 3, "disagree": 0}, "on_each_pair's_order": {"agree": 2, "disagree": 0, "too_close_to_tell": 1}, "mean_difference": 21.6, "mean_absolute_difference_as_percent_of_the_mean_size": 20.2, "mean_absolute_difference_in_changes_between_members_as_percent_of_their_mean_size": 45.5}, "ωB97M-V in C-PCM against ωB97M-V": {"on_each_member's_sign": {"agree": 3, "disagree": 0}, "on_each_pair's_order": {"agree": 2, "disagree": 0, "too_close_to_tell": 1}, "mean_difference": 6.6, "mean_absolute_difference_as_percent_of_the_mean_size": 6.2, "mean_absolute_difference_in_changes_between_members_as_percent_of_their_mean_size": 73.3}}}, {"quantity": "the path's highest free energy above the separate reactants at 25 °C, in kJ/mol", "methods_and_checks": ["Each cluster is a free molecule, whose name gives the bond that breaks after a dash, or as atoms 1 and 2 of its SMILES, and one step's rate isn't a film's etch rate. The functionals' values are def2-TZVPD single points by PySCF 2.15.1, in SMD water unless another continuum is named, on B3LYP-D4's structures, which a learned potential proposed, and with B3LYP-D4's vibrations. Any CCSD(T) is Psi4 1.11's DLPNO, with MP2's correction to the basis limit and ωB97M-V's solvation. The separate reactants are the cluster alone, and the etchant with its waters, each at 1 mol/L but for water, which is pure. Every method's barrier is along the path whose top is the lowest found by ωB97M-V, though it may start from a minimum beside that path, and every method's highest free energy is on that same path, which needn't be the lowest by the other methods. These calculations missed their check against measurements. ωB97M-V's barriers are 13 kJ/mol (17%) off on average for molecules in water, and order 49 of 53 clearly different pairs rightly, but its differences are about as far off as the measured ones are large. Against films' etch rates it's 27 kJ/mol (30%) off for Si, Ge and their compounds, and 44 (54%) too low for metals' oxides. It orders only 24 of 35 clear pairs of films rightly, and wrongly makes nitride faster than silica in dilute HF, and Ge slower than Si in H₂O₂.", "In our oxidations by peroxides, ωB97M-V is on average 14 kJ/mol (about 12% of the barrier) above CCSD(T) at 100 highest saddles whose O–O is over 1.7 Å, by up to 49, but on average level with it at 292 shorter ones. So a barrier with a long O–O is probably too high, and its choice between two mechanisms with unlike O–O lengths is unreliable.", "The products' complex is the lowest oxidised form that was found, which may lie further steps beyond the last saddle."], "members": [{"member": "Ge(GeH₃)(OH)₂–GeH₃", "ωB97M-V": 102.5, "PBE0-D3(BJ)": 83.9, "r²SCAN-D4": 64.7, "LC-ωPBE-D3(BJ)": 126.4, "ωB97M-V in C-PCM": 110.1}, {"member": "Ge(GeH₃)(OH)F–GeH₃", "ωB97M-V": 105.5, "PBE0-D3(BJ)": 85.5, "r²SCAN-D4": 48.8, "LC-ωPBE-D3(BJ)": 127.2, "ωB97M-V in C-PCM": 107.9}, {"member": "Ge(GeH₃)F₂–GeH₃", "ωB97M-V": 112.6, "PBE0-D3(BJ)": 96.1, "r²SCAN-D4": 57.0, "LC-ωPBE-D3(BJ)": 131.9, "ωB97M-V in C-PCM": 122.4}], "agreement": {"margin": 4.0, "all methods": {"on_each_member's_sign": {"agree": 3, "disagree": 0}, "on_each_pair's_order": {"agree": 1, "disagree": 1, "too_close_to_tell": 1}}, "PBE0-D3(BJ) against ωB97M-V": {"on_each_member's_sign": {"agree": 3, "disagree": 0}, "on_each_pair's_order": {"agree": 2, "disagree": 0, "too_close_to_tell": 1}, "mean_difference": -18.4, "mean_absolute_difference_as_percent_of_the_mean_size": 17.2, "mean_absolute_difference_in_changes_between_members_as_percent_of_their_mean_size": 34.7}, "r²SCAN-D4 against ωB97M-V": {"on_each_member's_sign": {"agree": 3, "disagree": 0}, "on_each_pair's_order": {"agree": 1, "disagree": 1, "too_close_to_tell": 1}, "mean_difference": -50.0, "mean_absolute_difference_as_percent_of_the_mean_size": 46.8, "mean_absolute_difference_in_changes_between_members_as_percent_of_their_mean_size": 187.1}, "LC-ωPBE-D3(BJ) against ωB97M-V": {"on_each_member's_sign": {"agree": 3, "disagree": 0}, "on_each_pair's_order": {"agree": 2, "disagree": 0, "too_close_to_tell": 1}, "mean_difference": 21.6, "mean_absolute_difference_as_percent_of_the_mean_size": 20.2, "mean_absolute_difference_in_changes_between_members_as_percent_of_their_mean_size": 45.5}, "ωB97M-V in C-PCM against ωB97M-V": {"on_each_member's_sign": {"agree": 3, "disagree": 0}, "on_each_pair's_order": {"agree": 2, "disagree": 0, "too_close_to_tell": 1}, "mean_difference": 6.6, "mean_absolute_difference_as_percent_of_the_mean_size": 6.2, "mean_absolute_difference_in_changes_between_members_as_percent_of_their_mean_size": 73.3}}}, {"quantity": "the free energy of the whole reaction with the neutral reagent, between separate molecules with no explicit water at 25 °C, in kJ/mol", "methods_and_checks": ["Each cluster is a free molecule, whose name gives the bond that breaks after a dash, or as atoms 1 and 2 of its SMILES, and one step's rate isn't a film's etch rate. The functionals' values are def2-TZVPD single points by PySCF 2.15.1, in SMD water unless another continuum is named, on B3LYP-D4's structures, which a learned potential proposed, and with B3LYP-D4's vibrations. Any CCSD(T) is Psi4 1.11's DLPNO, with MP2's correction to the basis limit and ωB97M-V's solvation. The separate reactants are the cluster alone, and the etchant with its waters, each at 1 mol/L but for water, which is pure.", "Against eight measured equilibria, ωB97M-V's net reactions are 28 kJ/mol (109%) too favourable for the four in which HF replaces a borate's OH, and 6 (47%) off on average for the rest."], "members": [{"member": "Ge(GeH₃)(OH)₂–GeH₃", "ωB97M-V": -381.5, "PBE0-D3(BJ)": -363.2, "r²SCAN-D4": -367.1, "LC-ωPBE-D3(BJ)": -381.4, "CCSD(T)": -386.4, "ωB97M-V in C-PCM": -375.4}, {"member": "Ge(GeH₃)(OH)F–GeH₃", "ωB97M-V": -379.2, "PBE0-D3(BJ)": -360.4, "r²SCAN-D4": -363.9, "LC-ωPBE-D3(BJ)": -379.3, "CCSD(T)": -383.8, "ωB97M-V in C-PCM": -372.9}, {"member": "Ge(GeH₃)F₂–GeH₃", "ωB97M-V": -379.0, "PBE0-D3(BJ)": -360.0, "r²SCAN-D4": -363.2, "LC-ωPBE-D3(BJ)": -379.4, "CCSD(T)": -383.7, "ωB97M-V in C-PCM": -372.8}], "agreement": {"margin": 4.0, "all methods": {"on_each_member's_sign": {"agree": 3, "disagree": 0}, "on_each_pair's_order": {"agree": 0, "disagree": 0, "too_close_to_tell": 3}}, "PBE0-D3(BJ) against ωB97M-V": {"on_each_member's_sign": {"agree": 3, "disagree": 0}, "on_each_pair's_order": {"agree": 0, "disagree": 0, "too_close_to_tell": 3}, "mean_difference": 18.7, "mean_absolute_difference_as_percent_of_the_mean_size": 4.9, "mean_absolute_difference_in_changes_between_members_as_percent_of_their_mean_size": null}, "r²SCAN-D4 against ωB97M-V": {"on_each_member's_sign": {"agree": 3, "disagree": 0}, "on_each_pair's_order": {"agree": 0, "disagree": 0, "too_close_to_tell": 3}, "mean_difference": 15.2, "mean_absolute_difference_as_percent_of_the_mean_size": 4.0, "mean_absolute_difference_in_changes_between_members_as_percent_of_their_mean_size": null}, "LC-ωPBE-D3(BJ) against ωB97M-V": {"on_each_member's_sign": {"agree": 3, "disagree": 0}, "on_each_pair's_order": {"agree": 0, "disagree": 0, "too_close_to_tell": 3}, "mean_difference": -0.133, "mean_absolute_difference_as_percent_of_the_mean_size": 0.1, "mean_absolute_difference_in_changes_between_members_as_percent_of_their_mean_size": null}, "CCSD(T) against ωB97M-V": {"on_each_member's_sign": {"agree": 3, "disagree": 0}, "on_each_pair's_order": {"agree": 0, "disagree": 0, "too_close_to_tell": 3}, "mean_difference": -4.73, "mean_absolute_difference_as_percent_of_the_mean_size": 1.2, "mean_absolute_difference_in_changes_between_members_as_percent_of_their_mean_size": null}, "ωB97M-V in C-PCM against ωB97M-V": {"on_each_member's_sign": {"agree": 3, "disagree": 0}, "on_each_pair's_order": {"agree": 0, "disagree": 0, "too_close_to_tell": 3}, "mean_difference": 6.2, "mean_absolute_difference_as_percent_of_the_mean_size": 1.6, "mean_absolute_difference_in_changes_between_members_as_percent_of_their_mean_size": null}}}]}